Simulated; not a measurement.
{"formula": "Zr3Ta3FeGa2", "space_group": "P-62m", "property": "electric field gradients and quadrupole couplings", "method": {"name": "r²SCAN", "program": "dft", "known_error": "In our tests on 74 crystals, 83 quadrupole couplings of various elements lay typically 10% from the measured ones, and within 25% four times in five, though small ones can be far off."}, "notes": ["The gradients are for atoms at rest. Vzz is the tensor's principal value of largest size. A coupling is the size of eQVzz/h, for the isotope's tabulated quadrupole moment Q (Stone, IAEA, INDC(NDS)-0833, 2021).", "Spin–orbit coupling is left out, which can move the gradients at and beside Ta. In our tests it moved some heavy elements' by next to nothing, and Bi's in Bi₂Se₃ by over half.", "The remaining notes are on the crystal's structure and ground state.", "r²SCAN puts the magnetic metals Cr, Fe and Co too low in energy beside many of their compounds, so one that has been made can seem unstable, most of all where that element is among its competing phases."], "caution": "Some of these results are doubtful; see the notes after them.", "structure": {"cell": {"a": 7.544, "c": 3.311}, "sites": [["Zr", "3f", 0.405, 0, 0], ["Ta", "3g", 0.7563, 0, 0.5], ["Fe", "1a", 0, 0, 0], ["Ga", "2d", "1/3", "2/3", 0.5]], "relaxed_in": "r²SCAN", "starting_structure": "a calculated one from the Open Quantum Materials Database"}, "values": {"sites": {"Zr": {"Vzz_1e21_V_per_m2": 6.62, "asymmetry": 1.0, "isotope": "91Zr", "quadrupole_coupling_size_MHz": 28.2, "highest_NQR_line_MHz": 7.46}, "Ta": {"Vzz_1e21_V_per_m2": 7.2, "asymmetry": 0.36, "isotope": "181Ta", "quadrupole_coupling_size_MHz": 552, "highest_NQR_line_MHz": 117}, "Fe": {"Vzz_1e21_V_per_m2": 8.34, "asymmetry": 0.0}, "Ga": {"Vzz_1e21_V_per_m2": 8.7, "asymmetry": 0.0, "Vzz_axis": "along c", "isotope": "69Ga", "quadrupole_coupling_size_MHz": 36.0, "highest_NQR_line_MHz": 18.0}}}, "ground_state": {"method": "r²SCAN", "program": "dft", "energy_above_hull_meV_per_atom": 70, "magnetic_order": "none"}, "notes_on_the_results": {"notes": ["By Löwdin's projections, Ga's p orbital along the axis of Vzz holds 0.75 electrons, and the two across it 0.96 each on average. These counts move charge from anions to cations, so they compare only between sites with like neighbours, and to about 0.03 electron. In our tests such counts followed large changes of a gradient, but not always those of about 10%.", "At Zr, Ta and Fe, a coarser mesh of k-points may change the gradient by up to a quarter, or by 0.04 × 10²¹ V/m² where it is small.", "Where the asymmetry is near 1, Vzz's sign and axis say little."]}, "run_times": {"this_property": ["r²SCAN single point with electric field gradients (9 atoms, 3,025 k-points): 22 s on 16 vCPUs (AMD EPYC).", "r²SCAN single point with electric field gradients (9 atoms, 1,539 k-points): 56 s on 4 vCPUs (Intel Xeon).", "r²SCAN single point (9 atoms, 735 k-points): 26 s on 4 vCPUs (AMD EPYC).", "Together these used 11 vCPU-minutes."]}}